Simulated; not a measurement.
{"material": "amorphous Ti₀.₇Mg₀.₃O₁.₇ on Ge", "family": "amorphous insulators on silicon, germanium and other cubic channels", "design": {"channel": "Ge", "host": "Ti", "guest": "Mg", "share": 0.3, "nitrogen": 0}, "what": "one cell of amorphous Ti₀.₇Mg₀.₃O₁.₇", "formula": "Mg12Ti28O68", "method": "Quenched from the melt with the learned potential PET-MAD, which also gave the vibrations, and relaxed with its cell in r²SCAN (our DFT code). The gap with vibrations is from one snapshot, so its difference from the gap at rest is noisy. A gap is at Γ. It passes over one filled level for every 20 anions, and up to as many empty ones that are spread over fewer than ten atoms. Our DFT code is version 0.2.0, and VASP is version 6.6.1, in our patched build r10. PET-MAD gives forces in two ways, as the gradient of its energy and by a quicker direct prediction, which needn't agree with it. This cell was quenched with the gradient, and the glasses in the method's own check against measurements with the direct forces. The optical permittivity is from r²SCAN in VASP.", "check_against_measurements": {"summary": "This method failed its check, against internal photoemission from one group on 12 channels and photoemission from seven groups on silicon. Between channels, a change in the insulator's conduction edge over the channel's valence edge was 0.68 eV off (root mean square), where 0.5 was allowed and predicting no change gives 0.70. A change of insulator was 0.69 eV off for electrons, against 0.64, and 0.87 for holes, against 0.92. Without silica, both were about twice as far off as predicting no change. Against internal photoemission, the conduction edges of insulators other than silica lay 0.5 eV too low on silicon, on average, and 0.5 eV too high on germanium. Barriers for holes were 0.7 eV too high on average, and Al₂O₃'s and HfO₂'s on silicon 0.9 to 2.3 eV too high. Nine of the alloy channels weren't compared, SiGe among them. The channel's gap, which the barrier for electrons subtracts, is unchecked, as are the density, the permittivity and the bonds.", "properties": {}}, "caveats": ["By our own rule, a cell is partly crystallised if its cations' strongest Bragg peak is over half a perfect crystal's. Glassy ones have 0.15 to 0.4 of it, and some lie between.", "The hybrid's gaps of these glasses can miss those of real films by about 2 eV either way. Silica's is 9.9 eV against a measured 8.9 (Afanas'ev and Stesmans, 2000)."], "quench_ps": 13.8, "partly_crystallised": false, "density_g_cm3": 3.261, "optical_permittivity_zz": 4.326, "gap_ev": {"r2scan": 3.482, "hse06": 4.698, "dielectric_dependent_pbe0": 5.281, "dielectric_dependent_pbe0_with_vibrations": 4.817}, "cations": {"Mg": {"anions_around": 4.833, "median_bond_angstrom": 2.037}, "Ti": {"anions_around": 5.357, "median_bond_angstrom": 1.913}}, "largest_force_left_ev_angstrom": 0.022, "structure_from_learned_potential": {"lattice_angstrom": [[11.163, 0.0, 0.0], [0.0, 11.163, 0.0], [0.0, 0.0, 11.163]], "sites_fractional": [["Ti", 0.08, 0.2946, 0.7768], ["O", 0.1539, 0.4303, 0.7208], ["O", 0.4802, 0.8011, 0.5894], ["Ti", 0.4287, 0.3313, 0.1278], ["Mg", 0.4492, 0.6937, 0.7378], ["Ti", 0.1356, 0.0257, 0.6555], ["O", 0.7049, 0.7037, 0.6429], ["Ti", 0.6306, 0.7784, 0.5245], ["Ti", 0.4253, 0.2322, 0.3661], ["O", 0.0166, 0.5909, 0.6049], ["Mg", 0.7327, 0.4475, 0.1425], ["O", 0.7003, 0.0358, 0.2605], ["O", 0.2653, 0.9805, 0.9552], ["Mg", 0.7015, 0.336, 0.4473], ["Ti", 0.9376, 0.843, 0.7919], ["Mg", 0.2484, 0.5172, 0.2932], ["Ti", 0.9402, 0.7101, 0.5083], ["O", 0.7607, 0.5249, 0.9825], ["Ti", 0.6945, 0.0242, 0.7071], ["O", 0.1266, 0.2539, 0.934], ["O", 0.9855, 0.0693, 0.5631], ["O", 0.1936, 0.9714, 0.5079], ["O", 0.498, 0.2046, 0.2305], ["Ti", 0.3189, 0.561, 0.9697], ["O", 0.0923, 0.0127, 0.2889], ["O", 0.6807, 0.9466, 0.5552], ["Mg", 0.7058, 0.7405, 0.8173], ["O", 0.9269, 0.3189, 0.905], ["O", 0.6011, 0.9723, 0.0329], ["O", 0.0493, 0.9693, 0.7888], ["O", 0.9163, 0.5129, 0.7962], ["O", 0.7717, 0.9156, 0.8009], ["O", 0.3249, 0.8634, 0.3682], ["O", 0.7952, 0.7551, 0.4243], ["Ti", 0.247, 0.1458, 0.9814], ["O", 0.3975, 0.6238, 0.3348], ["O", 0.7507, 0.4087, 0.6026], ["O", 0.4675, 0.5479, 0.6089], ["O", 0.7602, 0.4305, 0.3098], ["Ti", 0.6045, 0.4958, 0.9313], ["O", 0.4723, 0.8334, 0.8569], ["O", 0.3911, 0.3298, 0.6963], ["O", 0.299, 0.4677, 0.4897], ["Ti", 0.8842, 0.1846, 0.5557], ["Ti", 0.1221, 0.6952, 0.0816], ["O", 0.897, 0.5593, 0.4225], ["O", 0.0554, 0.8455, 0.9829], ["Ti", 0.4527, 0.5072, 0.4474], ["O", 0.2481, 0.7314, 0.9611], ["Mg", 0.3686, 0.9346, 0.5387], ["O", 0.1649, 0.1778, 0.704], ["O", 0.0299, 0.2546, 0.2256], ["Mg", 0.6425, 0.5341, 0.6475], ["O", 0.0654, 0.771, 0.4319], ["O", 0.7827, 0.158, 0.7007], ["Ti", 0.1594, 0.8843, 0.3675], ["O", 0.3449, 0.4015, 0.0011], ["O", 0.3184, 0.5774, 0.7923], ["O", 0.2311, 0.5824, 0.1263], ["O", 0.6265, 0.3627, 0.8378], ["O", 0.9235, 0.3075, 0.4406], ["O", 0.3847, 0.1687, 0.904], ["Ti", 0.3213, 0.4593, 0.6629], ["O", 0.4822, 0.0849, 0.4484], ["O", 0.6676, 0.7479, 0.9945], ["O", 0.0819, 0.4724, 0.3094], ["O", 0.4379, 0.8079, 0.1458], ["O", 0.3757, 0.3933, 0.2657], ["Ti", 0.8207, 0.7226, 0.0621], ["Ti", 0.9513, 0.3958, 0.2978], ["Ti", 0.7543, 0.6072, 0.3513], ["Ti", 0.1597, 0.1583, 0.2423], ["O", 0.0841, 0.0981, 0.078], ["O", 0.9592, 0.6305, 0.0894], ["Mg", 0.5007, 0.2439, 0.7971], ["Ti", 0.4451, 0.7789, 0.3009], ["O", 0.128, 0.8003, 0.2036], ["Mg", 0.0276, 0.9383, 0.1309], ["O", 0.732, 0.1587, 0.4646], ["Mg", 0.9218, 0.4464, 0.5636], ["O", 0.8677, 0.7286, 0.8935], ["O", 0.7414, 0.64, 0.1925], ["O", 0.8479, 0.8801, 0.1166], ["Mg", 0.4073, 0.0003, 0.8314], ["Ti", 0.7388, 0.0106, 0.11], ["O", 0.2755, 0.9449, 0.7187], ["Ti", 0.5266, 0.8221, 0.0082], ["O", 0.8413, 0.1345, 0.0595], ["O", 0.9188, 0.8129, 0.6376], ["O", 0.0912, 0.7406, 0.7777], ["O", 0.4688, 0.6049, 0.9943], ["O", 0.5734, 0.401, 0.0842], ["O", 0.9542, 0.2981, 0.6685], ["O", 0.6126, 0.6065, 0.441], ["Ti", 0.9735, 0.2296, 0.0517], ["O", 0.2867, 0.1972, 0.1313], ["O", 0.9079, 0.3899, 0.116], ["O", 0.5941, 0.6012, 0.8057], ["Ti", 0.0666, 0.5788, 0.763], ["Ti", 0.9357, 0.4887, 0.9641], ["Mg", 0.795, 0.3321, 0.7657], ["O", 0.5237, 0.3533, 0.4425], ["O", 0.5495, 0.0751, 0.7514], ["O", 0.2621, 0.1946, 0.3639], ["Ti", 0.1812, 0.8582, 0.8801], ["O", 0.0917, 0.5363, 0.934], ["O", 0.5739, 0.8574, 0.3681], ["Ti", 0.6344, 0.0326, 0.4126]]}, "structure_after_r2scan": {"lattice_angstrom": [[10.73, -0.099, 0.084], [-0.099, 11.252, -0.12], [0.084, -0.12, 11.476]], "sites_fractional": [["Ti", 0.078, 0.2775, 0.7735], ["O", 0.1513, 0.4119, 0.7142], ["O", 0.4872, 0.7861, 0.6031], ["Ti", 0.4426, 0.3088, 0.0976], ["Mg", 0.4444, 0.6813, 0.7417], ["Ti", 0.0964, 0.9948, 0.6511], ["O", 0.7509, 0.72, 0.6247], ["Ti", 0.6389, 0.7911, 0.5243], ["Ti", 0.4296, 0.25, 0.334], ["O", 0.0242, 0.6043, 0.6166], ["Mg", 0.7324, 0.4569, 0.1415], ["O", 0.6972, 0.0351, 0.2592], ["O", 0.2886, 0.9899, 0.9364], ["Mg", 0.7098, 0.3471, 0.4427], ["Ti", 0.9317, 0.8481, 0.8], ["Mg", 0.2553, 0.509, 0.2657], ["Ti", 0.9194, 0.7221, 0.5316], ["O", 0.7667, 0.5348, 0.9851], ["Ti", 0.6872, 0.0348, 0.7021], ["O", 0.1347, 0.2445, 0.9297], ["O", 0.9668, 0.0654, 0.5569], ["O", 0.1868, 0.9685, 0.5155], ["O", 0.5241, 0.2174, 0.2067], ["Ti", 0.2827, 0.5366, 0.9632], ["O", 0.0882, 0.0111, 0.2915], ["O", 0.6705, 0.9585, 0.5542], ["Mg", 0.6714, 0.7803, 0.8468], ["O", 0.9294, 0.3129, 0.8957], ["O", 0.6091, 0.9904, 0.0202], ["O", 0.0412, 0.9683, 0.8219], ["O", 0.9211, 0.5139, 0.8019], ["O", 0.7649, 0.9256, 0.7883], ["O", 0.3139, 0.8335, 0.3934], ["O", 0.7967, 0.7707, 0.4165], ["Ti", 0.2476, 0.1399, 0.99], ["O", 0.4019, 0.6109, 0.3335], ["O", 0.7572, 0.4165, 0.5976], ["O", 0.4735, 0.5395, 0.617], ["O", 0.7754, 0.4367, 0.3044], ["Ti", 0.6122, 0.5054, 0.9189], ["O", 0.4849, 0.8253, 0.8652], ["O", 0.3885, 0.3209, 0.7061], ["O", 0.3008, 0.4559, 0.4953], ["Ti", 0.8812, 0.1933, 0.5495], ["Ti", 0.1248, 0.7133, 0.0849], ["O", 0.8898, 0.5752, 0.448], ["O", 0.0777, 0.8489, 0.0023], ["Ti", 0.4554, 0.5112, 0.456], ["O", 0.2716, 0.7388, 0.9621], ["Mg", 0.3375, 0.883, 0.5685], ["O", 0.1425, 0.146, 0.7076], ["O", 0.0307, 0.2529, 0.2143], ["Mg", 0.6639, 0.5554, 0.6404], ["O", 0.0439, 0.78, 0.4368], ["O", 0.7712, 0.1715, 0.6913], ["Ti", 0.1478, 0.8818, 0.3735], ["O", 0.3265, 0.3944, 0.996], ["O", 0.289, 0.5791, 0.7761], ["O", 0.2357, 0.587, 0.1153], ["O", 0.6311, 0.3733, 0.8313], ["O", 0.933, 0.3148, 0.4363], ["O", 0.4222, 0.1896, 0.9565], ["Ti", 0.3196, 0.446, 0.6604], ["O", 0.4886, 0.1083, 0.4129], ["O", 0.6357, 0.7375, 0.0211], ["O", 0.0778, 0.483, 0.3005], ["O", 0.4252, 0.8051, 0.1573], ["O", 0.3688, 0.3769, 0.2343], ["Ti", 0.8077, 0.7223, 0.0614], ["Ti", 0.9546, 0.3866, 0.2886], ["Ti", 0.7615, 0.6178, 0.3545], ["Ti", 0.1606, 0.1543, 0.2454], ["O", 0.09, 0.0934, 0.0754], ["O", 0.9651, 0.6375, 0.0697], ["Mg", 0.5003, 0.2466, 0.8082], ["Ti", 0.4399, 0.7708, 0.3074], ["O", 0.1263, 0.7981, 0.2169], ["Mg", 0.0227, 0.9412, 0.138], ["O", 0.7334, 0.1708, 0.4587], ["Mg", 0.9403, 0.4506, 0.5593], ["O", 0.8412, 0.7502, 0.9026], ["O", 0.746, 0.6375, 0.1975], ["O", 0.8428, 0.8783, 0.1153], ["Mg", 0.475, 0.0094, 0.9106], ["Ti", 0.7359, 0.0126, 0.1078], ["O", 0.2379, 0.892, 0.7168], ["Ti", 0.4664, 0.7509, 0.0072], ["O", 0.8445, 0.134, 0.0549], ["O", 0.9674, 0.8515, 0.6429], ["O", 0.074, 0.7336, 0.8097], ["O", 0.4559, 0.5899, 0.9665], ["O", 0.5745, 0.4096, 0.064], ["O", 0.9562, 0.3008, 0.6612], ["O", 0.6188, 0.6125, 0.4503], ["Ti", 0.9773, 0.2299, 0.0424], ["O", 0.2941, 0.1753, 0.1391], ["O", 0.911, 0.3876, 0.1031], ["O", 0.6125, 0.6158, 0.7977], ["Ti", 0.0833, 0.5789, 0.7616], ["Ti", 0.9396, 0.4857, 0.9599], ["Mg", 0.7986, 0.343, 0.7545], ["O", 0.5275, 0.366, 0.4205], ["O", 0.5425, 0.0786, 0.7663], ["O", 0.2602, 0.2024, 0.3602], ["Ti", 0.1938, 0.8596, 0.8747], ["O", 0.1078, 0.5178, 0.9286], ["O", 0.5694, 0.8514, 0.3772], ["Ti", 0.6343, 0.0412, 0.4058]]}, "run_times": ["r²SCAN and HSE06 on the channel's crystal in our DFT code (8 atoms): 44 s on 16 vCPUs (Intel Xeon).", "melt and quench of the insulator on the channel with PET-MAD, 10 runs (239 atoms): 618 to 2,309 s each on 16 vCPUs (AMD EPYC, Intel Xeon).", "r²SCAN relaxation of the stack in our DFT code, 10 runs (239 atoms): 233 to 560 s each on 16 vCPUs (AMD EPYC, Intel Xeon).", "melt, quench and vibrations of the glass with PET-MAD, on its energy's gradient, 6 runs (108 atoms): 3,245 to 3,509 s each on 4 vCPUs (AMD EPYC).", "r²SCAN relaxation of the glass in our DFT code, 6 runs (108 atoms): 197 to 455 s each on 16 vCPUs (AMD EPYC).", "levels of the glass in our DFT code, once with HSE06 and twice with dielectric-dependent PBE0, 6 runs (108 atoms): 265 to 633 s each on 16 vCPUs (AMD EPYC, Intel Xeon)."]}